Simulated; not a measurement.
{"film": "amorphous Si₄O₅N₂", "guest": "Nb", "charge": "0", "method": "Plane-wave PAW DFT in our DFT code, at Γ, in fixed periodic cells with one added atom of the guest. Many starts were proposed by a learned potential, and r²SCAN found every structure here, with a cutoff of 330 eV, coarse grids and a held total spin. Energies are single points at those structures, with a free spin and the program's search for lower electronic states, in r²SCAN, r²SCAN+rVV10 and PBEsol at 570 eV, and in HSE06 and DD-PBE0 at 510 eV. (The cutoffs are smooth, and the program's warnings quote their upper ends, 10% higher.) Another method may prefer another site, spin or path than r²SCAN's. DD-PBE0 is PBE0 with 1/ε∞ of exact exchange, here 0.39. A full shell with a wide gap was tested for a magnetic state only in r²SCAN. There is no spin–orbit coupling, and no thermal or zero-point term. A cell's highest filled and lowest empty Kohn–Sham levels are given where they lie at the guest, shifted for its images, which can put them outside the gap.", "cells": "The film is modelled by 6 periodic cells, with no surface, which were chosen from 32 for a low energy, a wide gap and few dangling bonds. First learned NEP potentials quenched them from the melt at a median rate of about 4 K/ps and a chosen density, with springs against gas molecules, and the learned PET-MAD-S 1.6 annealed those. r²SCAN, in an earlier build of our DFT code, then aged each by keeping whichever of over 100 local disturbances lowered it, and r²SCAN+rVV10 relaxed it to zero stress. This record uses 2 of them.", "check_against_measurements": "This film and charge haven't been checked. In the method's main check, which it missed, singly charged ions' barriers in SiO₂ and As₂Se₃ were about a quarter too low. Six looser comparisons were from 56% too low to 31% too high, and four disputed or doubtful measurements were missed by factors of 2 to 9.", "known_errors": "Cells' barriers scatter by a median 21% of their mean. A missed chain leaves a barrier too high, and a missed site too low. Searched twice as hard from another seed, 11 barriers under 2.8 eV moved by a mean of 7% (37% at worst). Higher ones are usually too high: 11 moved by a mean of 12% (39% at worst), mostly downwards. The RPA, at r²SCAN's structures, differed from 113 full shells' barriers by a mean of 4%, and VASP's r²SCAN from 14 barriers by 1%. In cells four times as large, 9 barriers at charge +1 moved by a mean of 1.4%, and 3 other saddles weren't found again. Real films have rarer and deeper traps, and other defects, than a few small cells do.", "film_alone": {"atoms_in_a_cell": {"N": 20, "O": 50, "Si": 40}, "density_g_per_cm3": 2.5, "r²SCAN_permittivity_at_Γ_as_a_median_of_three_cells": {"static": 4.71, "optical": 2.55}, "gap_at_Γ_eV": {"r²SCAN": 4.7, "r²SCAN+rVV10": 4.6, "PBEsol": 4.09, "HSE06": 5.65, "DD-PBE0": 7.7}}, "definitions": "A cell's barrier is the highest top on the lowest chain of hops found that takes the guest from its lowest site to a site at least 10 Å away, and counts from the lowest site. The search, in r²SCAN, pulled the guest from the low sites in many directions, ran elastic bands between some of them, converged the saddles that mattered, and relaxed to both sides of each. The other methods were run only at the first site and r²SCAN's one or two highest tops, so they can miss their own highest. It's that atom's own barrier, with no field and no other defect. The charge is the whole cell's, and the barrier has no correction for its images. The film's strain energy is that of its atoms as they stand, with the guest taken away, over the untouched film. Its lasting change compares the last site with the first, each emptied and relaxed. Two of the film's atoms count as bonded up to 0.33 Å over their covalent radii's sum, unless both are Si, Ge, B or P and they share two or more N, O or C neighbours. A bond is listed as broken or made only if their distance also changes by over 0.5 Å, and a metal's contacts with metals, Si or Ge aren't listed.", "this_charge's_mean_energy_over_the_stablest_at_mid-gap_eV": {"r²SCAN": 0.0, "HSE06": 0.0}, "mean_barrier_eV": {"r²SCAN": 4.11, "r²SCAN+rVV10": 4.08, "PBEsol": 3.66, "HSE06": 4.15, "DD-PBE0": 4.28}, "methods_spread_percent_of_r²SCAN's": 15, "methods_agree_on_the_cells'_order": true, "rates": {"about": "log₁₀ of the rate a second of such a move, from each method's mean barrier, with an assumed prefactor of 10¹³ a second, no field, and the film and the charge unchanged. An error of 0.2 eV is 1.5 powers of ten at 400 °C.", "100 °C": {"r²SCAN": -42.5, "r²SCAN+rVV10": -42.1, "PBEsol": -36.4, "HSE06": -43.1, "DD-PBE0": -44.8, "r²SCAN's_slowest_and_fastest_cells": [-54.1, -31.1]}, "400 °C": {"r²SCAN": -17.8, "r²SCAN+rVV10": -17.5, "PBEsol": -14.4, "HSE06": -18.1, "DD-PBE0": -19.0, "r²SCAN's_slowest_and_fastest_cells": [-24.2, -11.4]}}, "by_cell": {"cell 1": {"search": "13 paths that a learned potential proposed, 449 pulls (83 of them drawing together atoms of the film that had lost a bond) and 18 bands met 206 sites and 44 converged saddles, in 16,757 force calls, of which the last 7,911 gained little or nothing.", "barrier_eV": {"r²SCAN": 3.26, "r²SCAN+rVV10": 3.23, "PBEsol": 2.79, "HSE06": 3.21, "DD-PBE0": 3.1}, "r²SCAN": {"lowest_site": {"film's_bonds_changed": {"broken": {"Si–N": 1}}, "neighbours_Å": "N 2.10, Si 2.53, N 2.58", "guest's_Bader_charge_e": 1.06, "cell's_moment_μB": 3.0, "guest's_Hirshfeld_moment_μB": 2.54, "highest_filled_level": {"over_the_film's_valence_edge_eV": 2.89, "share_on_the_guest": 0.7}, "lowest_empty_level": {"over_the_film's_valence_edge_eV": 4.14, "share_on_the_guest": 0.75}, "film's_strain_energy_eV": 3.81, "atoms_within_3.6_Å_of_the_guest_xyz": "N -1.10 0.56 1.69; Si -2.01 -1.53 0.09; N -0.28 -0.50 -2.51; O 2.29 -0.90 -1.56; Si 1.20 -1.50 -2.63; Si -2.81 0.39 1.80; O -3.31 -0.53 0.54; Si -1.11 0.05 3.33; Si -1.16 -2.07 -2.62; N -2.36 -2.27 -1.46"}, "highest_top": {"distance_from_the_lowest_site_Å": 8.6, "film's_bonds_changed_since_then": {"broken": {"Si–O": 1}, "made": {"Si–N": 1, "Si–O": 1, "Si–Si": 1}}, "neighbours_Å": "O 2.14, O 2.19, O 2.26, O 2.39, O 2.58, N 2.64, O 2.69", "guest's_Bader_charge_e": 1.5, "cell's_moment_μB": 3.0, "guest's_Hirshfeld_moment_μB": 2.44, "highest_filled_level": {"over_the_film's_valence_edge_eV": 2.49, "share_on_the_guest": 0.73}, "lowest_empty_level": {"over_the_film's_valence_edge_eV": 3.94, "share_on_the_guest": 0.67}, "film's_strain_energy_eV": 8.76, "atoms_within_3.6_Å_of_the_guest_xyz": "O 0.85 -1.19 1.56; O -1.40 -0.16 1.68; O 1.06 -1.81 -0.85; O -1.22 1.60 -1.28; O 1.22 1.91 -1.23; N 0.25 -0.10 -2.63; O -0.26 2.48 1.01; Si 0.08 1.53 -2.32; Si -0.47 -1.27 2.48; Si 1.71 -1.03 -2.15; Si -1.52 2.59 -0.01; Si 1.90 -2.31 0.85; Si -2.92 0.51 1.45; O 3.05 -1.29 0.30; O -2.76 1.95 0.75; O 2.88 0.04 -2.00"}, "hops": [{"top_eV": 0.21, "top_is": "the highest point of a pull or a band, as no saddle converged", "neighbours_at_the_top_Å": "N 2.08, N 2.59, Si 2.59", "next_site_eV": 0.02, "neighbours_there_Å": "N 2.06, Si 2.53, N 2.56, N 2.76", "guest_moves_Å": 0.9, "film's_largest_move_Å": 0.2}, {"top_eV": 1.58, "top_is": "the highest point of a pull or a band, as no saddle converged", "neighbours_at_the_top_Å": "N 2.18, O 2.27, N 2.31, Si 2.59", "next_site_eV": 0.37, "neighbours_there_Å": "O 2.14, N 2.21, O 2.31, Si 2.53", "guest_moves_Å": 1.7, "film's_largest_move_Å": 1.6}, {"top_eV": 2.84, "neighbours_at_the_top_Å": "O 2.30, O 2.50, Si 2.54, O 2.64, Si 2.68, N 2.69", "next_site_eV": 1.22, "neighbours_there_Å": "O 2.06, O 2.25, O 2.37, O 2.37, O 2.57, N 2.92", "guest_moves_Å": 5.1, "film's_largest_move_Å": 0.9, "lesser_sites_passed": 1}, {"top_eV": 3.26, "neighbours_at_the_top_Å": "O 2.14, O 2.19, O 2.26, O 2.39, O 2.58, N 2.64, O 2.69", "next_site_eV": 0.73, "neighbours_there_Å": "O 2.24, O 2.35, N 2.39, N 2.48", "guest_moves_Å": 5.4, "film's_largest_move_Å": 1.4, "lesser_sites_passed": 4}, {"top_eV": 1.46, "neighbours_at_the_top_Å": "N 2.03, O 2.68, N 2.72, N 2.83, O 2.88", "next_site_eV": 1.29, "neighbours_there_Å": "N 2.11, O 2.33, N 2.51, N 2.74", "guest_moves_Å": 1.0, "film's_largest_move_Å": 0.5, "lesser_sites_passed": 1}], "film's_bonds_changed_at_the_end": {"broken": {"Si–N": 1, "Si–O": 1}, "made": {"Si–N": 1, "Si–O": 1, "Si–Si": 1}}, "lasting_change_in_the_film_eV": 6.05}}, "cell 2": {"search": "10 paths that a learned potential proposed, 972 pulls (332 of them drawing together atoms of the film that had lost a bond) and 16 bands met 374 sites and 61 converged saddles, in 35,241 force calls, of which the last 14,656 gained little or nothing.", "barrier_eV": {"r²SCAN": 4.96, "r²SCAN+rVV10": 4.93, "PBEsol": 4.52, "HSE06": 5.1, "DD-PBE0": 5.46}, "r²SCAN": {"lowest_site": {"film's_bonds_changed": {"broken": {"Si–N": 1, "Si–O": 2}, "made": {"Si–O": 1}}, "neighbours_Å": "O 1.86, N 2.08, O 2.42, Si 2.55, Si 2.68", "guest's_Bader_charge_e": 1.72, "cell's_moment_μB": 1.0, "guest's_Hirshfeld_moment_μB": 0.84, "highest_filled_level": {"over_the_film's_valence_edge_eV": 0.93, "share_on_the_guest": 0.71}, "lowest_empty_level": {"over_the_film's_valence_edge_eV": 2.64, "share_on_the_guest": 0.67}, "film's_strain_energy_eV": 6.79, "atoms_within_3.6_Å_of_the_guest_xyz": "O -1.71 -0.38 0.63; N 0.46 1.56 -1.29; O 2.04 1.08 0.73; Si -1.53 -1.37 -1.51; Si 0.95 -2.26 1.08; Si 1.71 2.28 -0.37; O -1.20 -2.78 -0.65; O -0.41 -0.13 3.11; O -0.29 -2.52 2.17; O -0.29 2.28 2.48; Si -3.00 -0.19 1.56; Si -0.35 2.29 -2.63; O -1.48 3.17 0.35"}, "highest_top": {"distance_from_the_lowest_site_Å": 9.9, "film's_bonds_changed_since_then": {"broken": {"Si–O": 3}, "made": {"Si–N": 1, "Si–O": 2}}, "neighbours_Å": "O 2.04, O 2.12, O 2.25, Si 2.43, O 2.58, O 2.88", "guest's_Bader_charge_e": 1.6, "cell's_moment_μB": 1.0, "guest's_Hirshfeld_moment_μB": 1.19, "highest_filled_level": {"over_the_film's_valence_edge_eV": 2.15, "share_on_the_guest": 0.61}, "lowest_empty_level": {"over_the_film's_valence_edge_eV": 2.87, "share_on_the_guest": 0.5}, "film's_strain_energy_eV": 8.63, "atoms_within_3.6_Å_of_the_guest_xyz": "O -1.61 0.38 -1.21; O 2.03 0.52 0.31; O 0.61 -1.34 -1.69; Si 1.30 0.17 -2.04; O 0.15 1.75 1.90; O -2.37 1.21 1.10; Si -2.52 1.51 -0.50; Si -1.39 1.34 2.38; Si -2.24 -2.15 -0.58; O -1.65 2.85 -0.73; N -1.39 -0.19 3.10; O 2.81 -0.38 -2.10; Si -0.25 -2.39 -2.58; Si 3.07 1.74 0.17"}, "hops": [{"top_eV": 1.71, "top_is": "the highest point of a pull or a band, as no saddle converged", "neighbours_at_the_top_Å": "O 2.24, O 2.26, N 2.40, O 2.54, Si 2.54, O 2.72", "next_site_eV": 0.47, "neighbours_there_Å": "N 2.09, O 2.24, O 2.30, O 2.32, Si 2.60, Si 2.65", "guest_moves_Å": 1.6, "film's_largest_move_Å": 1.5, "lesser_sites_passed": 3}, {"top_eV": 1.55, "top_is": "the highest point of a pull or a band, as no saddle converged", "neighbours_at_the_top_Å": "N 2.06, O 2.26, O 2.32, O 2.40, Si 2.62, Si 2.90", "next_site_eV": 0.52, "neighbours_there_Å": "N 2.13, O 2.24, O 2.29, O 2.42, Si 2.61, Si 2.64", "guest_moves_Å": 0.0, "film's_largest_move_Å": 0.4}, {"top_eV": 4.45, "neighbours_at_the_top_Å": "O 2.01, O 2.26, O 2.34, Si 2.46, Si 2.50, N 2.79", "next_site_eV": 2.8, "neighbours_there_Å": "N 2.18, O 2.22, O 2.25, O 2.35, Si 2.40, Si 2.63", "guest_moves_Å": 4.5, "film's_largest_move_Å": 1.2, "lesser_sites_passed": 5}, {"top_eV": 4.28, "top_is": "the highest point of a pull or a band, as no saddle converged", "neighbours_at_the_top_Å": "O 2.19, O 2.39, Si 2.50, N 2.61, N 2.64, Si 2.73, O 2.73", "next_site_eV": 2.89, "neighbours_there_Å": "N 2.02, O 2.13, O 2.17, O 2.32, Si 2.54", "guest_moves_Å": 1.7, "film's_largest_move_Å": 1.1, "lesser_sites_passed": 2}, {"top_eV": 4.57, "top_is": "the highest point of a pull or a band, as no saddle converged", "neighbours_at_the_top_Å": "N 2.07, O 2.21, O 2.40, Si 2.40, Si 2.44, O 2.53", "next_site_eV": 2.18, "neighbours_there_Å": "O 1.87, N 2.21, Si 2.52, N 2.52, Si 2.58, O 2.67", "guest_moves_Å": 1.8, "film's_largest_move_Å": 0.9, "lesser_sites_passed": 1}, {"top_eV": 4.96, "neighbours_at_the_top_Å": "O 2.04, O 2.12, O 2.25, Si 2.43, O 2.58, O 2.88", "next_site_eV": 4.41, "neighbours_there_Å": "O 2.02, O 2.09, O 2.30, O 2.38, Si 2.43", "guest_moves_Å": 3.9, "film's_largest_move_Å": 1.1, "lesser_sites_passed": 2}], "film's_bonds_changed_at_the_end": {"broken": {"Si–O": 3}, "made": {"Si–N": 1, "Si–O": 2}}, "lasting_change_in_the_film_eV": -0.94}}}, "doubts": ["Some of these results are doubtful; see the notes after them."], "notes_on_the_results": {"doubts": ["In cell 1 the guest leaves the film damaged, so a lower way probably exists, which may be a collective one."]}, "run_times": ["further relaxations at one charge, in r²SCAN at the searches' cutoff, in our DFT code, 2 runs (111 atoms): 153 to 195 s each on one H100.", "a stretch of the search for hops, in r²SCAN at the searches' cutoff, in our DFT code, 7 runs (111 atoms): 131 to 4,231 s each on one H100.", "searches for saddles and their ends with a learned potential, and not DFT, 4 runs (111 atoms): 529 to 682 s each on one shared H100.", "saddles from proposed paths, in r²SCAN at the searches' cutoff, in our DFT code, 2 runs (111 atoms): 564 to 639 s each on one H100.", "bands that could complete a lower chain, in r²SCAN at the searches' cutoff, in our DFT code, 2 runs (111 atoms): 83 to 227 s each on one H100.", "single points in r²SCAN, with the search for lower states, in our DFT code, 8 runs (110 to 111 atoms): 50 to 840 s each on 8 vCPUs (AMD EPYC 9755).", "single points in r²SCAN, then r²SCAN+rVV10, then PBEsol, with the search for lower states, in our DFT code, 4 runs (111 atoms): 200 to 326 s each on 8 vCPUs (AMD EPYC 9755).", "single points in HSE06, then DD-PBE0, with the search for lower states, in our DFT code, 4 runs (111 atoms): 30 to 50 s each on one H100.", "relaxations of the film with the guest taken out, in r²SCAN at the searches' cutoff, in our DFT code, 2 runs (110 atoms): 238 to 294 s each on 4 vCPUs (AMD EPYC 9755)."]}